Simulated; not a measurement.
{"formula": "Ba2Sn", "space_group": "Pnma", "property": "Seebeck coefficient against doping and temperature", "of": {"carriers": "holes"}, "method": {"name": "Boltzmann equation at a constant relaxation time, on HSE06's bands with spin–orbit coupling, as our own script fitted them to its levels and r²SCAN's", "program": "The DFT code and BoltzTraP2 26.3.1", "known_error": "In our tests on 16 doped crystals with gaps under 1 eV in r²SCAN, it missed 66 measured coefficients by 20 μV/K in the median, and nine in ten by under 70. Our checks add no k-points between the lines that a note describes, so a value can occasionally be off by several times what they show, above all where many bands cross near an edge, as in a supercell."}, "notes": ["The undoped values hang on the gap, and the coefficient above all on the assumption that electrons and holes have the same relaxation time. At 300 K they hold only for a perfect crystal, since a real one's defects can outnumber so few carriers.", "Each mass is that of one parabolic band with as many holes and the same conductivity or Seebeck coefficient. Those are of the holes alone, and count the undoped crystal's own among them.", "The values without an axis are for grains of all orientations side by side.", "While one sign of carrier conducts, the coefficient depends on how the relaxation time changes with energy, and not on its length. The second set of values has scattering in proportion to the density of states, which in doped crystals missed measurements by more, nearly always falling short, and sometimes had the wrong sign.", "Doping only moves the Fermi level in the static crystal's bands, which is crude at 10²¹ per cm³. Phonon drag and polarons are left out, and whether the crystal can be so doped or so heated isn't calculated."], "caution": "Some of these results are doubtful; see the notes after them.", "values": {"net_doping_per_cm3": [1e+18, 1e+19, 1e+20, 1e+21], "seebeck_coefficient_microvolt_per_K": {"300 K": [407, 215, 67, 44], "600 K": [223, 316, 158, 79], "900 K": [-78, 152, 232, 112]}, "seebeck_coefficient_with_scattering_by_density_of_states_microvolt_per_K": {"300 K": [358, 169, 5, -35], "600 K": [33, 235, 63, -48], "900 K": [-162, -20, 117, -24]}, "seebeck_coefficient_by_axis_microvolt_per_K": {"a": {"300 K": [430, 240, 107, 59], "600 K": [153, 374, 220, 97], "900 K": [-116, 144, 282, 128]}, "b": {"300 K": [402, 210, 58, 30], "600 K": [251, 302, 138, 59], "900 K": [-40, 169, 208, 91]}, "c": {"300 K": [420, 227, 74, null], "600 K": [173, 331, 176, null], "900 K": [-150, null, 257, null]}}, "conductivity_over_relaxation_time_1e18_per_ohm_m_s": {"300 K": [0.075, 0.73, 5.2, 21], "600 K": [0.09, 0.5, 3.9, 17], "900 K": [0.48, 0.51, 2.6, 14]}, "conductivity_over_relaxation_time_by_axis_1e18_per_ohm_m_s": {"a": {"300 K": [0.023, 0.23, 2.2, 20], "600 K": [0.044, 0.22, 2.1, 16], "900 K": [0.31, 0.31, 1.6, 12]}, "b": {"300 K": [0.17, 1.7, 11, 31], "600 K": [0.18, 1.1, 7.8, 26], "900 K": [0.84, 0.94, 4.8, 21]}, "c": {"300 K": [0.029, 0.29, 2.4, null], "600 K": [0.042, 0.22, 1.8, null], "900 K": [0.29, 0.27, 1.3, null]}}, "undoped_seebeck_coefficient_microvolt_per_K": {"300 K": -69, "600 K": -73, "900 K": -105}, "undoped_seebeck_coefficient_with_scattering_by_density_of_states_microvolt_per_K": {"300 K": -334, "600 K": -206, "900 K": -173}, "undoped_seebeck_coefficient_by_axis_microvolt_per_K": {"a": {"300 K": -373, "600 K": -169, "900 K": -143}, "b": {"300 K": 23, "600 K": -24, "900 K": -67}, "c": {"300 K": -140, "600 K": -147, "900 K": -176}}, "undoped_conductivity_over_relaxation_time_1e18_per_ohm_m_s": {"300 K": 0.00079, "600 K": 0.081, "900 K": 0.49}, "undoped_conductivity_over_relaxation_time_by_axis_1e18_per_ohm_m_s": {"a": {"300 K": 0.00041, "600 K": 0.046, "900 K": 0.33}, "b": {"300 K": 0.0016, "600 K": 0.15, "900 K": 0.86}, "c": {"300 K": 0.00034, "600 K": 0.041, "900 K": 0.3}}, "undoped_carriers_of_each_sign_per_cm3": {"300 K": 4700000000000000.0, "600 K": 6.2e+17, "900 K": 5.4e+18}, "fermi_level_below_the_valence_band_top_eV": {"300 K": [-0.06, 0.01, 0.12, 0.3], "600 K": [-0.18, -0.07, 0.08, 0.26], "900 K": [-0.23, -0.17, 0.0, 0.22]}, "conductivity_mass_in_electron_masses": {"300 K": [0.38, 0.39, 0.54, 1.4], "600 K": [0.55, 0.57, 0.73, 1.6], "900 K": [0.96, 0.97, 1.1, 2.1]}, "seebeck_mass_in_electron_masses": {"300 K": [0.51, 0.51, 0.5, 1.5], "600 K": [0.6, 0.61, 0.71, 1.4], "900 K": [0.86, 0.87, 0.95, 1.4]}, "highest_power_factor_over_relaxation_time_1e10_W_per_m_K2_s": {"300 K": 4.6, "600 K": 12, "900 K": 18}, "doping_at_that_power_factor_per_cm3": {"300 K": 5e+20, "600 K": 5e+20, "900 K": 5e+20}, "seebeck_coefficient_at_that_power_factor_microvolt_per_K": {"300 K": 56, "600 K": 99, "900 K": 142}, "with_a_coefficient_of_at_least_100_microvolt_per_K": {"highest_power_factor_over_relaxation_time_1e10_W_per_m_K2_s": {"300 K": 3.7, "600 K": 12}, "doping_at_that_power_factor_per_cm3": {"300 K": 2e+19, "600 K": 5e+20}, "seebeck_coefficient_at_that_power_factor_microvolt_per_K": {"300 K": 159, "600 K": 101}}, "gap_of_these_bands_eV": 0.38}, "structure": {"cell": {"a": 8.816, "b": 5.672, "c": 10.656}, "sites": [["Ba", "4c", 0.0202, 0.25, 0.178], ["Ba", "4c", 0.1533, 0.25, 0.5795], ["Sn", "4c", 0.2491, 0.25, 0.8975]], "relaxed_in": "r²SCAN", "starting_structure": "a calculated one from the Materials Project"}, "ground_state": {"method": "r²SCAN", "program": "dft", "energy_above_hull_meV_per_atom": 0, "magnetic_order": "none"}, "notes_on_the_results": {"notes": ["The bands are r²SCAN's, corrected by a fit to HSE06's own levels at 48 k-points. Near the edges the fit misses a point that is left out of it by about 7 meV, on average.", "The bands have a gap of 0.38 eV, against a gap of 0.25 eV in r²SCAN with spin–orbit coupling. HSE06 was made self-consistent on a thin k-mesh, which can widen a narrow gap by about 0.05 eV.", "Within 0.3 eV of their top, the valence bands have maxima at Γ (one valley), at a point near k = (0, 0, 0.28) (2 valleys, 0.18 eV lower) and at the zone-boundary point k = (0, 0.5, 0) (one valley, 0.29 eV lower). Here k is in the reciprocal axes of the conventional cell. Valleys with a barrier of under 15 meV between them count as one. Where two bands cross, the interpolation can make the crossing look like a valley.", "The sums count the calculated bands' states within 1.2 eV of the band edges, with BoltzTraP2's limit on the Fermi function's argument (fd._FD_XMAX) set to 60. For the second set, our script finds the mean squared velocity at each energy in bins of 0.005 meV, on up to eight randomly shifted k-meshes.", "BoltzTraP2 interpolated the bands from 321 k-points that symmetry leaves distinct, and misses further points near the edges by about 3 meV. The crystal's lattice planes lie up to 10.7 Å apart, so each k-point near a band edge was put on a line of 12 across the zone, at right angles to those planes. As a check, the sums were repeated with lines of half as many, and with a Fourier series that is smoother from one line to the next, each time with other random shifts. That changes the given tables of Seebeck coefficients and conductivities by 5% or less, with a coefficient's size taken as at least 86 μV/K and at most 500. Any that it changes by over 5%, or doesn't give, is null, as is an axis's coefficient wherever its conductivity is. So is any mass or power factor that rests on one, or itself changes by over 10%, or whose best doping isn't settled.", "The undoped crystal's own electrons and holes change the coefficient by 10 μV/K or more up to 10¹⁸ per cm³ at 600 K and up to 10¹⁹ at 900 K, and the second set's often at heavier doping and lower temperature too. Those values, of which some even have their sign reversed, hang on the gap, and on giving electrons and holes the same relaxation time.", "The highest power factor is sought among the dopings of 10¹⁷ to 10²¹ per cm³ that give the coefficient the carriers' own sign, and leave the Fermi level within 0.5 eV of the gap. At 300 and 600 K its coefficient is under 100 μV/K in size, so the carriers' own conduction of heat would leave a poor thermoelectric.", "The remaining notes are on the crystal's structure and ground state.", "In r²SCAN, a gap as narrow as this crystal's is often half the real one, or less."]}, "run_times": {"this_property": ["r²SCAN+SOC single point with band energies, 9 runs (12 atoms, 54 k-points): from 21 s (bands at 6 k-points) to 2.1 min (bands at 72 k-points) on 16 vCPUs, summing to 9.1 min.", "Gaussian-process model of a hybrid's correction to the bands, 4 runs: 1 to 2 s each on 4 vCPUs (AMD EPYC), summing to 7 s.", "HSE06+SOC single point with band energies, 4 runs (12 atoms, 12 k-points, light settings): from 2.0 min (bands at 9 k-points) to 4.1 min (bands at 12 k-points) on 32 vCPUs, summing to 12 min.", "BoltzTraP2, band interpolation and Boltzmann transport, 3 runs (12 atoms, 17 bands): from 26 s to 36 s (both of those: 321 irreducible k-points) on 4 vCPUs (AMD EPYC), summing to 90 s.", "BoltzTraP2, band interpolation and search for valleys (12 atoms, 17 bands, 111 irreducible k-points): 5 s on 4 vCPUs (AMD EPYC).", "Together these used 8.7 vCPU-hours."]}}